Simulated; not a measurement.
{"formula": "Pb2Mn3(HPO4)2(PO4)2", "space_group": "P2_1/c", "property": "Bader charges", "method": {"name": "r²SCAN+U (U = 1.7 eV on Mn), with Bader's analysis of the density", "program": "our DFT code", "known_error": "In our tests on over 100 crystals, our DFT code's and VASP's mean charges of an element differed by 0.01 e in the median, and by about 0.3 e at most, in perchlorates, where our DFT code's match a calculation with all the electrons."}, "notes": ["Sites are numbered by element in the order of the structure's list, and are given only where an element's atoms differ by 0.05 e or more.", "A Bader charge is not an oxidation state: in a salt it's usually smaller, and in an alloy it also counts how the atoms share the space.", "Our own script averages the atoms' charges, and gives any maximum of the density on a bond between two like atoms of a non-metal or metalloid to those atoms.", "The values leave out spin–orbit coupling.", "The remaining notes are on the crystal's structure and ground state.", "In our tests on oxides of divalent Mn or Ni, the gap in r²SCAN with a U was mostly too narrow, by up to 1.8 eV.", "With spin–orbit coupling a gap in r²SCAN+U is usually too narrow, so it needn't be nearer the real one than the gap without.", "r²SCAN+U can choose the wrong magnetic order, or give one to a crystal that really has none."], "caution": "The crystal's structure or ground state is in some doubt; see the notes after the results.", "values": {"mean_charges_e": {"Pb": 1.54, "Mn": 1.61, "H": 0.67, "P": 3.87, "O": -1.55}, "charges_of_unlike_sites_e": {"O1": -1.57, "O2": -1.57, "O3": -1.55, "O4": -1.56, "O5": -1.56, "O6": -1.55, "O7": -1.52, "O8": -1.49}, "mean_basin_volumes_Å3": {"Pb": 22.4, "Mn": 10.4, "H": 1.1, "P": 2.8, "O": 15.2}}, "structure": {"cell": {"a": 7.949, "b": 8.927, "c": 9.6, "beta": 100.9}, "sites": [["Pb", "4e", 0.4085, 0.0253, 0.2532], ["Mn", "2a", 0, 0, 0], ["Mn", "4e", 0.1063, 0.6377, 0.0923], ["H", "4e", 0.3976, 0.1722, 0.9285], ["P", "4e", 0.1414, 0.2051, 0.7314], ["P", "4e", 0.3418, 0.7047, 0.4338], ["O", "4e", 0.0489, 0.181, 0.8566], ["O", "4e", 0.0748, 0.0975, 0.6081], ["O", "4e", 0.1144, 0.1299, 0.1825], ["O", "4e", 0.2499, 0.6073, 0.5283], ["O", "4e", 0.2932, 0.6701, 0.2764], ["O", "4e", 0.317, 0.6307, 0.9706], ["O", "4e", 0.3377, 0.186, 0.7821], ["O", "4e", 0.4604, 0.1654, 0.0347]], "relaxed_in": "r²SCAN+U (U = 1.7 eV on Mn)", "starting_structure": "a measured one from the Crystallography Open Database"}, "ground_state": {"method": "r²SCAN+U", "program": "our DFT code", "energy_above_hull_meV_per_atom": 0, "magnetic_order": "antiferromagnetic"}, "notes_on_the_results": {"notes": ["The remaining notes are on the crystal's structure and ground state.", "In rougher runs, whose k-points may differ, another magnetic order lies only 2.8 meV per Mn above the one that is given, and has a gap in r²SCAN+U that is about 0.4 eV narrower.", "The ground state's band edges weren't searched for again with spin–orbit coupling, so its gap with that may be too wide."]}, "run_times": {"this_property": ["Our DFT code, r²SCAN+U single point with Bader charges (54 atoms, 60 k-points, spin-polarised): 3.2 min on 16 vCPUs (AMD EPYC)."]}}